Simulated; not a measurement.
{"material": "amorphous Ge₄₃Se₅₇", "nominal_atomic_percent": {"Ge": 43.0, "Se": 57.0}, "how_its_cells_were_made": "A learned potential (a NEP) cooled 6 melts of about 100 atoms (starting temperature 1200 K) at 0.7 K/ps, under 0.3 GPa, and another, PET-MAD, annealed them. VASP, in r²SCAN+rVV10 without spin, then relaxed each glass's atoms and volume at 0 K. The melts were cooled under a load, which was chosen to bring six trial glasses near their measured densities. So fast a quench leaves more disorder than a real glass has, and the composition may really crystallise or unmix.", "cell": "Number 5 of 6. One cell's values scatter about the glass's.", "atoms_in_the_cell": {"Ge": 43, "Se": 57}, "structure": {"method": "A learned potential's quench, last relaxed in r²SCAN+rVV10 by our DFT code.", "cubic_cell_side_angstrom": 13.96, "positions_angstrom": {"Ge": [[13.08, 3.87, 12.24], [10.12, 7.58, 1.31], [5.49, 3.98, 10.33], [6.98, 0.84, 12.1], [2.32, 12.16, 7.83], [13.87, 0.84, 11.9], [9.85, 6.04, 4.56], [13.28, 7.28, 0.24], [2.89, 6.49, 11.98], [3.79, 10.22, 7.46], [2.42, 3.25, 10.52], [10.61, 9.18, 8.58], [9.16, 11.85, 13.61], [2.82, 8.01, 4.45], [10.9, 2.23, 3.79], [12.85, 11.9, 8.05], [12.61, 11.3, 11.75], [3.3, 7.48, 1.4], [11.97, 3.98, 6.52], [8.82, 1.52, 0.68], [13.68, 6.81, 6.65], [7.22, 9.29, 7.95], [0.3, 8.64, 8.34], [8.25, 6.34, 9.22], [3.81, 0.7, 3.58], [2.72, 11.12, 2.37], [10.61, 13.21, 3.43], [0.15, 13.17, 3.77], [2.84, 9.85, 12.94], [4.59, 4.09, 3.12], [8.1, 9.33, 3.72], [7.04, 6.67, 2.25], [1.17, 13.48, 6.01], [5.79, 12.85, 7.31], [12.49, 0.85, 1.02], [8.88, 13.49, 7.06], [1.23, 4.53, 4.41], [6.25, 3.09, 6.23], [8.99, 3.01, 8.66], [5.46, 11.9, 13.92], [7.4, 0.23, 2.41], [4.63, 7.23, 9.37], [13.34, 8.84, 12.06]], "Se": [[7.64, 12.21, 8.66], [12.49, 11.64, 3.01], [5.2, 9.89, 9.39], [10.21, 0.98, 8.39], [1.75, 8.7, 11.18], [10.15, 4.33, 10.13], [0.11, 12.79, 13.15], [11.3, 6.38, 6.88], [7.73, 8.67, 1.17], [0.43, 7.09, 4.31], [11.78, 5.52, 13.19], [6.52, 5.96, 11.09], [6.95, 0.47, 5.89], [6.81, 2.21, 9.42], [5.73, 0.22, 0.5], [10.97, 10.4, 13.43], [0.72, 4.92, 10.75], [8.95, 5.36, 1.89], [10.79, 2.75, 1.31], [9.49, 0.08, 12.72], [3.13, 2.59, 2.1], [2.42, 1.46, 5.56], [6.66, 3.19, 3.73], [7.65, 2.97, 13.17], [1.9, 10.45, 4.41], [4.03, 13.67, 8.65], [0.4, 2.41, 13.74], [13.16, 10.08, 6.59], [10.85, 11.61, 9.29], [12.25, 7.9, 10.05], [3.65, 5.14, 5.0], [1.57, 1.09, 10.15], [5.24, 11.13, 5.78], [7.18, 11.01, 12.55], [10.52, 8.36, 3.69], [13.38, 1.53, 3.33], [1.59, 6.04, 0.16], [0.56, 4.52, 6.91], [8.58, 3.88, 6.51], [5.04, 10.76, 2.04], [1.36, 9.87, 0.84], [2.89, 8.09, 7.04], [3.7, 4.2, 8.73], [0.73, 11.84, 9.61], [11.9, 4.56, 4.02], [8.69, 12.01, 2.0], [2.01, 13.41, 2.11], [4.17, 3.17, 12.17], [11.89, 2.14, 11.12], [10.02, 12.05, 5.57], [5.14, 5.54, 1.22], [6.24, 6.77, 7.61], [6.62, 7.36, 4.41], [13.05, 0.11, 7.04], [3.6, 12.01, 12.44], [8.54, 8.78, 10.09], [4.57, 8.27, 13.26]]}}, "density": {"method": "The volume that VASP's r²SCAN+rVV10 gave after the learned potential's quench.", "known_error": "It was about 4% under the measured density in 32 chalcogenide glasses and films.", "g_per_cm3": 4.65}, "thermal_conductivity": {"method": "Calculated by the harmonic theory of Allen and Feldman, in r²SCAN+rVV10 without spin, by our plane-wave PAW DFT code. That relaxed the cell's atoms again at its volume, to 0.003 eV/Å, and found its force constants by perturbation theory, at 300 eV and Γ. They were interpolated to 4×4×4 wavevectors, with the long-ranged forces of the Born charges. A mode's diffusivity sums its couplings to the others by the heat flux, and we gave that sum's delta function a Gaussian's standard deviation of 0.41 meV, which is four spacings of the lower half of the modes. The modes have Bose–Einstein statistics, and the structure is frozen at every temperature. Anharmonicity, the long free paths of sound waves, any electrons' heat and a film's interfaces are left out.", "known_error": "It usually reads low, and it failed its check on changes. For about 35 chalcogenide glasses and films at room temperature, it gave a median of about 0.75 of the measured value, and 0.6 to 1.15 for eight in ten. Most bulk selenides read about 0.7, as did Ge₂Sb₂Te₅, the best-measured film, while one laboratory's films and two Te-rich glasses mostly read high. It followed the changes among bulk Ge–Ga–Se glasses, but among like tellurides it did worse than assuming none. Other temperatures are unchecked, and many such glasses soften or crystallise below 600 K.", "at_300_k_w_per_m_k": 0.183, "along_x_y_and_z_at_300_k_w_per_m_k": [0.216, 0.19, 0.142], "by_temperature_w_per_m_k": {"100 K": 0.162, "150 K": 0.174, "200 K": 0.179, "250 K": 0.181, "300 K": 0.183, "400 K": 0.184, "500 K": 0.185, "600 K": 0.185}}, "dielectric_response": {"method": "Perturbation theory in r²SCAN+rVV10 by our DFT code, on one shifted k-point, with the ions' part from the harmonic modes at Γ. One soft mode can dominate that part in a cell.", "known_error": "These weren't checked against measurements, and defect levels in a quenched cell's gap can inflate them. In 99 chalcogenide cells the electronic constant was a median 6% above that of a method in VASP, and the static one 9%. In this cell, the program warned that the k-points may be too few for this response.", "electronic_dielectric_constant": 9.92, "static_dielectric_constant": 24.4, "mean_born_charges_e": {"Ge": 2.29, "Se": -1.72}}, "run_times": ["r²SCAN+rVV10 relaxation, perturbation theory with a field and Allen–Feldman sums in our DFT code (100 atoms): 968 s on 16 vCPUs (AMD EPYC)."]}